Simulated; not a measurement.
{"formula": "KLa5V2O13", "space_group": "C2/m", "property": "effective masses", "method": {"name": "r²SCAN without spin–orbit coupling or phonons, as the bare bands' conductivity masses, averaged over each edge's carriers at 300 K", "program": "The DFT code and BoltzTraP2 26.3.1"}, "notes": ["A carrier's mass is the harmonic mean over directions.", "The distance to the next band is the least at one k-point, among the states within 0.1 eV of the edge.", "A density-of-states mass gives the effective density of states at 300 K, and can lie under the conductivity mass where a band isn't parabolic.", "Values are capped at 50 mₑ. A heavier mass is only rough, and the interpolation's noise can make it far too light.", "The remaining notes are on the crystal's structure and ground state.", "In a chromate or an alkali metal's vanadate, the gap in r²SCAN can be too wide, as four were by 15 to 23% in our tests."], "caution": "Some of these results are doubtful; see the notes after them.", "structure": {"cell": {"a": 20.199, "b": 5.936, "c": 12.587, "beta": 118.2}, "sites": [["K", "4g", 0, 0.2487, 0], ["La", "4i", 0.0314, 0, 0.6666], ["La", "4i", 0.1908, 0, 0.4119], ["La", "4i", 0.2379, 0, 0.7427], ["La", "4i", 0.3347, 0, 0.1146], ["La", "4i", 0.3915, 0, 0.4433], ["V", "4i", 0.1551, 0, 0.0544], ["V", "4i", 0.4411, 0, 0.7416], ["O", "4h", 0, 0.2434, 0.5], ["O", "4i", 0.0801, 0, 0.9154], ["O", "4i", 0.1276, 0, 0.161], ["O", "4i", 0.3854, 0, 0.8071], ["O", "4i", 0.4668, 0, 0.1496], ["O", "8j", 0.0761, 0.2665, 0.3495], ["O", "8j", 0.1374, 0.2504, 0.7298], ["O", "8j", 0.2111, 0.2333, 0.07], ["O", "8j", 0.2169, 0.2459, 0.5823]], "relaxed_in": "r²SCAN", "starting_structure": "a calculated one from the Materials Project"}, "values": {"electron_mass_mₑ": 8.3, "electron_masses_by_direction_mₑ": {"along b": 3.4, "along a": 16, "normal to the ab plane": "over 50"}, "electron_density_of_states_mass_mₑ": 7.0, "effective_density_of_conduction_states_at_300_K_per_cm3": 4.7e+20, "conduction_bottom_at": "Γ", "distance_to_the_next_conduction_band_eV": 0.0, "hole_mass_mₑ": 3.6, "hole_masses_by_direction_mₑ": {"along b": 1.3, "at 6° from a": 24, "at 6° from the normal to the ab plane": "over 50"}, "hole_density_of_states_mass_mₑ": 5.1, "effective_density_of_valence_states_at_300_K_per_cm3": 2.9e+20, "valence_top_at": "Γ", "distance_to_the_next_valence_band_eV": 0.02}, "ground_state": {"method": "r²SCAN", "program": "dft", "energy_above_hull_meV_per_atom": 0, "magnetic_order": "none"}, "notes_on_the_results": {"notes": ["Electrons, whose edge lies at Γ: 3.42 mₑ along b, 16.1 along a and 140 normal to the ab plane, with a harmonic mean of 8.29. Their density-of-states mass, with all bands and valleys, is 7.02 mₑ. At the edge's own wavevector, the next band lies 0.09 eV higher. Among the states within 0.1 eV of the edge, that vertical distance falls to zero.", "Holes, whose edge lies at Γ: 1.29 mₑ along b, 24.1 at 6° from a and 150 at 6° from the normal to the ab plane, with a harmonic mean of 3.64. Their density-of-states mass, with all bands and valleys, is 5.12 mₑ. At the edge's own wavevector, the next band lies 0.06 eV lower. Among the states within 0.1 eV of the edge, that vertical distance falls to about 0.02 eV."], "on_the_method": {"known_error": "We have no test on bands as narrow as its electrons' and holes', whose masses depend strongly on the functional, and whose real carriers often hop as small polarons."}}, "run_times": {"this_property": ["r²SCAN single point with band energies, 5 runs (42 atoms, 24 k-points): from 26 s (bands at 34 k-points) to 2.7 min (bands at 320 k-points) on 16 vCPUs (AMD EPYC), summing to 8.5 min.", "BoltzTraP2, band interpolation and Boltzmann transport (42 atoms, 17 bands, 473 irreducible k-points): 6 s on 4 vCPUs (AMD EPYC).", "Together these used 2.3 vCPU-hours."]}}